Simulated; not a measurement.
{"formula": "Sr2Cu4ZnSi3", "space_group": "P-4m2", "property": "electric field gradients and quadrupole couplings", "method": {"name": "r²SCAN", "program": "dft", "known_error": "In our tests on 74 crystals, 83 quadrupole couplings of various elements lay typically 10% from the measured ones, and within 25% four times in five, though small ones can be far off."}, "caution": "Some of these results are doubtful; see the notes after them.", "structure": {"cell": {"a": 4.191, "c": 9.945}, "sites": [["Sr", "2g", 0, 0.5, 0.2457], ["Cu", "1a", 0, 0, 0], ["Cu", "1b", 0.5, 0.5, 0], ["Cu", "2g", 0, 0.5, 0.6293], ["Zn", "1c", 0.5, 0.5, 0.5], ["Si", "1d", 0, 0, 0.5], ["Si", "2g", 0, 0.5, 0.8759]], "relaxed_in": "r²SCAN", "starting_structure": "a calculated one from the Alexandria database"}, "values": {"sites": null}, "ground_state": {"method": "r²SCAN", "program": "dft", "energy_above_hull_meV_per_atom": 55, "magnetic_order": "none"}, "notes_on_the_results": {"notes": ["The gradients are for atoms at rest. Vzz is the tensor's principal value of largest size, in 10²¹ V/m², and η its asymmetry. C_Q is the size of eQVzz/h, for ⁶³Cu, which has spin 3/2 and Q = −220 mb (Stone, IAEA, INDC(NDS)-0833, 2021). A site's number counts its element's sites in the structure's order. None is given as a value, since a gradient at Cu didn't settle.", "The gradient at Cu1 didn't settle, since its Vzz of about +0.08 changes by 0.06 on a coarser mesh of k-points.", "At Cu2, Vzz = +0.41 along c and η = 0, so ⁶³Cu has C_Q = 2.20 MHz and its NQR line at 1.10 MHz. A coarser mesh of k-points changes it by 7%.", "At Cu3, Vzz = +4.08 at right angles to c and η = 0.05, so ⁶³Cu has C_Q = 21.7 MHz and its NQR line at 10.9 MHz.", "By Löwdin's projections, Cu2's d orbitals hold 9.68 electrons, and dxy + dx²−y² − (dxz + dyz)/2 − dz² is 0.00, with z along the axis of Vzz; Cu3's d orbitals hold 9.71 electrons, and dxy + dx²−y² − (dxz + dyz)/2 − dz² is −0.02, with z along the axis of Vzz. These counts move charge from anions to cations, so they compare only between sites with like neighbours, and to about 0.03 electron. A positive imbalance makes Vzz more positive, but uneven p orbitals, which aren't counted, often outweigh it.", "Vzz at other sites: Sr +2.05, Zn +3.11, Si1 −2.31, Si2 +1.16.", "At another element's site that isn't called unsure, a coarser mesh of k-points may change the gradient by up to a quarter, or by 0.04 × 10²¹ V/m² where it is small."]}, "run_times": {"this_property": ["r²SCAN single point with electric field gradients, 2 runs (10 atoms): 19 s (1,152 k-points) and 35 s (2,250 k-points) on 16 vCPUs (AMD EPYC).", "r²SCAN single point (10 atoms, 486 k-points): 45 s on 4 vCPUs (AMD EPYC).", "Together these used 17 vCPU-minutes."]}}